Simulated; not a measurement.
{"formula": "ZnHfTeO6", "space_group": "P-31c", "property": "refractive index and optical absorption", "method": {"name": "r²SCAN by independent particles, moved to HSE06's gap, without excitons, local fields, phonons or spin–orbit coupling", "program": "dft", "known_error": "In our tests on 54 crystals with direct gaps over 1.2 eV, it missed the refractive index measured below the gap by 3% on average, while Abbe numbers were about a quarter too high, and absorption near the edge was often only half the measured."}, "notes": ["If p, d or f levels of Te form a band edge, spin–orbit coupling mixes them, which can shrink the spread between polarisations.", "The remaining notes are on the crystal's structure and ground state.", "The gap in r²SCAN is typically 20 to 30% too narrow, by our tests."], "structure": {"cell": {"a": 5.261, "c": 8.89}, "sites": [["Zn", "2b", 0, 0, 0], ["Hf", "2c", "1/3", "2/3", 0.25], ["Te", "2d", "2/3", "1/3", 0.25], ["O", "12i", 0.0223, 0.362, 0.6315]], "relaxed_in": "r²SCAN", "starting_structure": "a calculated one from the Alexandria database"}, "values": {"refractive_index_at_long_wavelengths": 1.98, "electronic_permittivity": 3.92, "refractive_index_at_589_nm": 2.02, "refractive_index_at_589_nm_by_polarisation": {"across c": 2.06, "along c": 1.93}, "birefringence_at_long_wavelengths": 0.12, "birefringence_at_589_nm": 0.126, "abbe_number": 37, "onset_of_direct_absorption_at_1_per_μm_eV": 4.29, "onset_above_band_gap_eV": 0.18, "onset_of_direct_absorption_at_10_per_μm_eV": 5.25, "direct_absorption_at_589_nm_per_μm": 0, "efficiency_of_an_ideal_solar_cell_0.5_μm_thick_by_direct_absorption_percent": 0.0}, "ground_state": {"method": "r²SCAN", "program": "dft", "energy_above_hull_meV_per_atom": 149, "magnetic_order": "none"}, "notes_on_the_results": {"notes": ["Every transition is moved up by 1.12 eV, which makes the least direct gap 4.16 eV, as in HSE06. The band gap in HSE06 is 4.12 eV, and without phonons nothing is absorbed between the two.", "The transition across r²SCAN's least direct gap, at Γ, is allowed: its Kane energy 2|p|²/m is 1.02 eV, as a mean over polarisations (0.01 across c and 3.0 along c). That is summed over the 3 transitions within about 0.03 eV of the lowest.", "Some polarisation reaches 1 per μm at 4.18 eV, and at 4.92 eV all of them do, a spread of 0.74 eV. By axis, it is first reached at 4.92 eV across c and 4.18 eV along c.", "Up to 11 eV, the mean ε₂, smoothed by 0.1 eV, has peaks of 2.7 at 5.8 eV and 4.4 at 8.7 eV.", "The onsets share the error of HSE06's gap. In our tests on crystals other than halides to which it gave 4 to 6 eV, HSE06 missed 14 measured band gaps by 0.4 eV on average, nearly always too narrow, and 28 edges of absorption by as much, either way.", "The remaining notes are on the crystal's structure and ground state.", "The crystal lies 149 meV per atom above another structure of this formula, one from our own calculations in space group P321."]}, "run_times": {"this_property": ["HSE06 single point with band energies (18 atoms, 48 k-points, bands at 3 k-points): 29 s on 16 vCPUs (AMD EPYC).", "r²SCAN single point with independent-particle optics (18 atoms, 81 k-points, 149 bands, k·p interpolation between the k-points): 52 s on 4 vCPUs (AMD EPYC).", "r²SCAN single point with independent-particle optics (18 atoms, 81 k-points, 1 k-point for the optics, 38 empty bands): 18 s on 4 vCPUs (AMD EPYC).", "Together these used 12 vCPU-minutes."]}}